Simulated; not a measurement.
{"formula": "NaBa4Sb3O12", "space_group": "Im-3m", "property": "point defect", "of": {"defect": "O vacancy", "site": ["O", "12d", 0.25, 0, 0.5]}, "method": {"name": "HSE06 supercell at one k-point, with the atoms held where r²SCAN left them after a search in PBEsol, and corrected for its size", "program": "VASP 6.6.1, with our DFT code for the band gap and the permittivities, and pydefect 0.10.1 for the correction", "known_error": "Seven anion vacancies' levels were 0.5 eV from measured ones on average."}, "notes": ["VASP then ran HSE06 on four of the defect's structures and on the perfect cell, with the atoms held. Those are the states that were stable in r²SCAN or might become so, and the hybrid hasn't tested any other charge. The valence-band top is the perfect cell's highest level, moved by r²SCAN's step from its k-point to the true top, and the gap of 3.6 eV is HSE06's by our DFT code. These values leave out spin–orbit coupling, which hardly changes the ground state's gap.", "The remaining notes are on the crystal's structure and ground state.", "The gap in r²SCAN is typically 20 to 30% too narrow, by our tests."], "caution": "Some of these results are doubtful; see the notes after them.", "structure": {"cell": {"a": 8.3}, "sites": [["Na", "2a", 0, 0, 0], ["Ba", "8c", 0.25, 0.25, 0.25], ["Sb", "6b", 0, 0.5, 0.5], ["O", "12d", 0.25, 0, 0.5], ["O", "12e", 0.2724, 0, 0]], "relaxed_in": "r²SCAN", "starting_structure": "a measured one from the Crystallography Open Database"}, "values": {"host_band_gap_eV": 3.58, "stable_charges": null, "transition_levels": [{"charges": "+2/0", "above_valence_band_eV": null, "below_conduction_band_eV": null}, {"charges": "0/-1", "above_valence_band_eV": null, "below_conduction_band_eV": null}]}, "ground_state": {"method": "r²SCAN", "program": "our DFT code", "energy_above_hull_meV_per_atom": 0, "magnetic_order": "none"}, "notes_on_the_results": {"notes": ["Charges from +2 to −2 were calculated, in a supercell of 80 atoms whose images lie 11.7 Å apart. There, at one mean-value k-point, away from Γ, VASP relaxed 13 defect structures with PBEsol, and then, with r²SCAN, the best at each charge that the defect held. A relaxation stops, often at its first step in the second functional, once it is predicted to gain under 4 meV more in the first or 8 meV in the second, and that gain is counted. One that runs out of steps may have up to 50 meV left. The size correction (after Kumagai and Oba) uses a static permittivity of 23. Of two sites it is on the one that is lowest at a charge of +2, by 0.01 eV in PBEsol. Its other charges were started only there, and on another site its levels may differ.", "As the Fermi level rises through the gap, the defect's charge seems to go from +2 to 0, then −1. (+2/0) isn't settled: at a charge of +1, the search for a trapped electron found only one that has at most a quarter of its orbital on any one atom, and whose depth this method can't give. Such a carrier can still be a small polaron that one atom shares with its neighbours. By r²SCAN or r²SCAN+rVV10, with the self-interaction taken out, most that we examined had over two thirds of their orbital on seven atoms. Whatever that state's energy, the charges +2 and 0 cross 2.99 eV above the valence-band top and 0.59 eV below the conduction-band bottom. The charge of 0 may not be stable at all, since the state at a charge of +1 may lie lower. (0/−1) isn't settled, and came out 3.39 eV above the valence-band top and 0.19 eV below the conduction-band bottom.", "Counting from the valence-band top, the study from r²SCAN's energies, in the same gap, has (+2/0) unsettled at 2.78 eV; (0/−1) at 3.44 eV. Not all of that study's levels are settled.", "At a charge of +2, its 2 nearest Sb (at first 2.08 Å away) move about 0.15 Å outwards. At a charge of 0, its 2 nearest Sb (at first 2.08 Å away) move about 0.05 Å inwards. At a charge of −1, with one unpaired electron and 79% of the atoms' spin on two Sb and four O, its 2 nearest Sb (at first 2.08 Å away) move about 0.1 Å inwards.", "HSE06 often makes so wide a gap too narrow, by a few tenths of an eV or, in the widest, by over 2 eV, so levels may lie further from one edge or both than is given, and one just inside the true gap may be missed."]}, "run_times": {"this_property": ["Our DFT code, r²SCAN single point (20 atoms, 32 k-points): 13 s on 4 vCPUs (Intel Xeon).", "Our DFT code, HSE06 single point (20 atoms, 32 k-points): 36 s on 16 vCPUs (Intel Xeon).", "Our DFT code, r²SCAN single point with band energies (20 atoms, 4×4×4 k-mesh, bands at 4 k-points): 13 s on 4 vCPUs (Intel Xeon).", "Our DFT code, r²SCAN DFPT Γ-point phonons, permittivity and Born charges with their ground state (20 atoms, 4×4×4 k-mesh, further k-points of its own for the field's response): 60 s on 16 vCPUs (Intel Xeon).", "pydefect, finite-size charge corrections, 20 runs: 1 to 3 s each on 4 vCPUs, summing to 46 s.", "Its runs, timed or not, include those on the perfect crystal, and the semilocal search for the defect's structures."]}}